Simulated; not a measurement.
{"formula": "Ag2In2Te3S", "space_group": "C2", "property": "self-trapping of a carrier as a small polaron", "of": {"carrier": "hole"}, "method": {"name": "r²SCAN+rVV10 supercell at one k-point, searched from several distortions in PBEsol, with the carrier's self-interaction avoided by taking its energy from an orbital of the distorted, neutral cell and its forces from a run with a twentieth of it", "program": "VASP 6.6.1, with our DFT code for the permittivities", "known_error": "In 34 cases in oxides and halides, of which only three were free holes, it agreed with measurement on whether a carrier traps itself."}, "notes": ["A starting distortion around a single atom was calculated for Te, Ag and S, and for no other element.", "Only a few of the crystal's bonds and sites were distorted, so a trap elsewhere isn't ruled out.", "The values leave out spin–orbit coupling.", "The remaining notes are on the crystal's structure and ground state.", "r²SCAN+rVV10 puts Cu's and Ag's filled d levels too high, so such a compound's gap is typically 0.6 to 1.1 eV too narrow, and can close.", "With spin–orbit coupling a gap in r²SCAN+rVV10 is usually too narrow, so it needn't be nearer the real one than the gap without."], "structure": {"cell": {"a": 13.753, "b": 6.366, "c": 6.272, "beta": 116.12}, "sites": [["Ag", "4c", 0.1113, 0, 0.8247], ["In", "4c", 0.1216, 0.4691, 0.3816], ["Te", "2a", 0, 0.735, 0], ["Te", "4c", 0.248, 0.2225, 0.2353], ["S", "2b", 0, 0.2532, 0.5]], "relaxed_in": "r²SCAN+rVV10", "starting_structure": "a calculated one, made by putting other elements into a structure from the Materials Project or the Crystallography Open Database and relaxing it with the learned potential PET-OMat"}, "values": {"trapping_energy_eV": 0.0}, "ground_state": {"method": "r²SCAN+rVV10", "program": "our DFT code", "energy_above_hull_meV_per_atom": 22, "magnetic_order": "none"}, "notes_on_the_results": {"notes": ["The supercell has 48 atoms, and its images lie 11.8 Å apart. In that cell, at one mean-value k-point, away from Γ, VASP relaxed six starting distortions with PBEsol, in which none bound the hole, and then the likeliest of them with r²SCAN+rVV10. In r²SCAN+rVV10, at that k-point, the undistorted cell's highest filled orbital is 54% on Te, 30% on Ag, 10% on S and 6% on In, counting only what lies within spheres about the atoms.", "No self-trapped hole was found. From the likeliest starting structure it spread too far to count as localised in both functionals, even when the forces that it exerts on the atoms were artificially increased. So the trapping energy is given as 0. A large polaron, wider than the cell, isn't ruled out."]}, "run_times": {"this_property": ["Our DFT code, r²SCAN single point, 2 runs (8 atoms): 9 s (36 k-points) and 50 s (147 k-points) on 4 vCPUs.", "Our DFT code, r²SCAN single point with band energies, 2 runs (8 atoms, 96 k-points): 18 s (bands at 5 k-points) and 88 s (bands at 141 k-points) on 4 vCPUs (Intel Xeon).", "Our DFT code, r²SCAN DFPT Γ-point phonons, permittivity and Born charges with their ground state (8 atoms, 147 k-points, further k-points of its own for the field's response): 9.1 min on 4 vCPUs (Intel Xeon 6975P-C)."]}}